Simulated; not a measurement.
{"reaction": "[B(OH)₃] + C₂H₄O₂ ⇌ [B(C₂H₃O₂)(OH)₂] + H₂O", "what": "Exchange of hydroxide, oxide or water for C₂H₄O₂, to give B(III) with 1 × acetate, at a net charge of 0", "ligand": {"name": "acetate", "as_a_neutral_molecule": "C₂H₄O₂", "SMILES_without_its_movable_protons,_and_with_its_donors_numbered": "[O-:1]C(C)=[O:2]"}, "about": "An equilibrium in water at 25 °C and infinite dilution, of the sort that decides what wet etches, cleans and polishes dissolve and keep in solution. A complex here has one central atom, and is given in its lowest form found, with whatever number of bound waters that has. Ions and ligands are crossed to fill series, so many of these species would really precipitate, polymerise or react further, or form too slowly to be seen, and none of that is considered.", "series": ["Exchange of hydroxide, oxide or water for C₂H₄O₂, to give M(III) with 1 × acetate, at a net charge of 0", "Exchange of hydroxide, oxide or water for L, with a charge of 0, to give B(III) with 1 × L, at a net charge of 0", "Exchange of hydroxide, oxide or water for C₂H₄O₂, to give B(III) with n × acetate, at a net charge of 0", "Exchange of hydroxide, oxide or water for C₂H₄O₂, to give B(III) with 1 × acetate, at a net charge of q"], "method": {"solvent": "There are two models of the water, both inside a continuum. The fuller one gives each solute 12 explicit outer waters, beyond any that are bound to its centre. The other has no outer waters. The continuum has no hydrogen bonds, and hydrates small or highly charged ions too weakly, so without outer waters a reaction that neutralises charge is often too favourable by many powers of ten.", "structures": "The learned potential OrbMol-v2, with a cheap continuum and corrections from DFT, searched the number of bound waters, the donors, the protons' places, the shape and the conformation. The lowest forms were then relaxed in B3LYP-D4 by PySCF, in C-PCM water with SMD's radii, with def2-SVP on H to F, def2-TZVP on heavier atoms (less the main groups' f functions), and diffuse functions on N, chalcogens and halogens. They were ranked by their free energy in ωB97M-V, the main method, less 8 kJ/mol for each bound water, which is our estimate of its gain from outer waters. The lowest was given outer waters, as were any close second and any likely form with one or two more bound waters, which may last only among outer ones. The lowest of those was then taken, by that method and the potential's vibrations, or by DFT's own where those were in doubt. It's used in every method. The model with no outer waters uses the form from which that cluster was begun, which needn't be its own lowest. Except under its clusters, a species is described below as it is with no outer waters.", "outer_waters": "The learned potential searched about 250 arrangements of the outer waters on that form, and B3LYP-D4 relaxed the whole of the likeliest cluster in which the solute keeps its protons and ligands. Its vibrations are from one-sided differences of DFT's forces, less the potential's estimate of their anharmonic error. A solute X has the chemical potential of X(H₂O)₁₂, less that of (H₂O)₁₂ at a twelfth of the liquid's concentration. One minimum so stands for the liquid's many arrangements. Bound waters may come off as it relaxes, which leaves more than 12 outer ones, and those further ones are subtracted at water's own chemical potential. The solute's conformation isn't searched again among the waters, so it may keep an inner hydrogen bond that they would really open. A free ligand, or an ion with only water's ligands, usually has the mean of two or three independent searches. Any CCSD(T) value with outer waters is ωB97M-V's, plus what CCSD(T) changes in the reaction without them, in which each proton is for this counted as H₃O⁺ less H₂O. There is none if a species has another form among the waters.", "free_energies": "All methods share the terms for nuclear motion: a rigid rotor with B3LYP-D4's unscaled harmonic vibrations, from differences of its forces, with Grimme's free-rotor entropy for modes under about 100 cm⁻¹. Small imaginary wavenumbers, which waters' nearly free turns often give, count as real. The terms include the spin's multiplicity and the symmetry number, which for a complex and its clusters is that of its donors on the nearest ideal polyhedron, halved if it's chiral and its ligand isn't. A linear complex has the whole molecule's, if that is larger. Other forms, conformers and orbital degeneracy aren't counted. Solutes are at 1 mol/L, and water is the pure liquid.", "energies": "Final energies are single points by PySCF, in the def2-TZVPD basis with density fitting, in SMD's continuum of water at 25 °C, with SMD18's radii for Br and I and at least 2 Å for each metal. Elements past Kr have def2's scalar-relativistic core potentials, and there is no other relativity, no spin–orbit coupling and no counterpoise correction. The second continuum is C-PCM, with 1.2 times the van der Waals radii (1.32 Å for H, and at least 2.4 Å for metals) and no surface tensions. The values in a vacuum are on the same structures. There most ions with two or more negative charges don't bind their last electrons, which only the basis holds in. CCSD(T) is a composite estimate of its basis limit in a vacuum, with ωB97M-V's solvation energy added: Hartree–Fock in quadruple zeta, MP2's correlation extrapolated from triple and quadruple zeta (both by PySCF), and Psi4's DLPNO-CCSD(T) less its local MP2 in triple zeta, with its normal cut-offs, but for a tight one on pairs and looser ones on triples. The bases are jun-cc-pV(n+d)Z for H, B to F and Al to Cl, cc-pwCVnZ for the d block, and aug-cc-pwCVnZ less its highest diffuse shell for the heavier p block, with core potentials from Cu on. The d block's outer cores and the heavier p block's d shells are correlated, and other cores are frozen. On 14 small reactions of ours, the local approximation was 0.014 eV (0.6% of their mean size) from canonical CCSD(T) on average, and at most 0.04 eV (3%), and bound every complex a little too weakly.", "water": "With outer waters, a water molecule's chemical potential is the step from (H₂O)₁₂ to (H₂O)₁₃, by the means of about 16 searches of each. Without them, it's that of one molecule in the continuum, at 55.34 mol/L.", "properties": "Charges, spins and Wiberg's bond orders are of ωB97M-V's orbitals in SMD, in intrinsic atomic orbitals that are built on the free atoms' Hartree–Fock orbitals. The frontier levels are that calculation's too, where the lowest empty one is often a diffuse state, and the dipole is about the centre of mass.", "tests": "Of 464 species that were searched again with twice the starts, 13 came out over 14 kJ/mol lower with outer waters, which is 2.5 powers of ten in a constant, and 13 as much higher. The largest fall was 25 kJ/mol. Of 925 searches of outer waters on ions that had several, 1 ended over 25 kJ/mol above their middle one, or the lower of two. Such a stray is left out, but wouldn't be noticed in a complex with a ligand, which nearly always has only one. In 189 reactions with no outer waters, ωB97M-V/def2-QZVPPD was 2.9 kJ/mol from the main method on average (4.2% of their free energies' mean size). In 189 reactions with no outer waters, ωB97M-V by Psi4 was 0.9 kJ/mol from the main method on average (1.3% of their free energies' mean size).", "runs": "The runs below include those on rival forms, whose warnings needn't apply to the forms that are used."}, "results": [{"model": "with 12 outer waters", "equation": "[B(OH)₃] + C₂H₄O₂ ⇌ [B(C₂H₃O₂)(OH)₂] + H₂O", "known_error": "We found too few measured constants of this sort to check it. As a rough guide, this is the check of our binding constants. Against 553 binding constants that were measured, or follow from measured constants, ωB97M-V's values with 12 outer waters were 2.5 powers of ten off on average (50% of their mean size), with a mean error of +1.8.", "scatter": "Independent searches of one solute's outer waters scatter by about 6 kJ/mol, which here is a standard deviation of about 1.3 in the value.", "log₁₀ K of exchange": {"ωB97M-V": -4.9, "PBE0-D3(BJ)": -6.7, "r²SCAN-D4": -6.2, "CCSD(T)": -4.6}, "agreement": "The 4 methods agree in sign, and span 2.1, or 43% of ωB97M-V's value. They share the structures and the model of the water, whose errors aren't in that spread."}, {"model": "with no outer waters", "equation": "[B(OH)₃] + C₂H₄O₂ ⇌ [B(C₂H₃O₂)(OH)₂] + H₂O", "known_error": "We found too few measured constants of this sort to check it. As a rough guide, this is the check of our binding constants. Against 553 binding constants that were measured, or follow from measured constants, ωB97M-V's values with no outer waters were 9.3 powers of ten off on average (185% of their mean size), with a mean error of +9.3.", "log₁₀ K of exchange": {"ωB97M-V": -5.2, "PBE0-D3(BJ)": -5.3, "r²SCAN-D4": -5.2, "LC-ωPBE-D3(BJ)": -5.5, "CCSD(T)": -4.9}, "agreement": "The 5 methods agree in sign, and span 0.6, or 12% of ωB97M-V's value. They share the structures and the model of the water, whose errors aren't in that spread.", "in_another_continuum": {"ωB97M-V in C-PCM": -5.0}}], "free_energy's_parts_kJ_per_mol": {"ωB97M-V energy in a vacuum": 17.2, "ωB97M-V SMD solvation": 1.3, "B3LYP-D4 nuclear motion, with spin and symmetry": 11.1, "total with no outer waters": 29.6, "ωB97M-V change to the model with outer waters": -1.4, "total with 12 outer waters": 28.1}, "species": [{"species": "[B(OH)₃]", "spin": "singlet", "coordination_number": 3, "shape": "trigonal planar", "bonds_to_the_centre": [{"donor": "OH", "B3LYP-D4_lengths_Å": [1.371, 1.371, 1.371], "ωB97M-V_bond_orders": [0.99, 0.99, 0.99]}], "ωB97M-V_charges_e": {"B": 1.02, "OH, on average": -0.34}, "most_positive_proton": {"on": "O", "ωB97M-V_charge_e": 0.425, "B3LYP-D4_bond_length_Å": 0.969}, "ωB97M-V_levels_eV": {"highest filled": -11.843, "lowest empty": 0.612}, "ωB97M-V_dipole_D": 0.02, "ωB97M-V_SMD_solvation_energy_kJ_per_mol": -45.9, "CCSD_T1_diagnostic": 0.0114, "B3LYP-D4_zero_point_energy_kJ_per_mol": 124.5, "symmetry_number": 6, "searched": {"relaxations by the learned potential": 264, "constitutions ranked by DFT": 4, "forms that DFT began to relax": 2}, "its_clusters_with_outer_waters": [{"hydrogen_bonds_given_to_the_outer_waters": 3, "hydrogen_bonds_taken_from_them": 3, "ωB97M-V_charge_on_them_e": 0.08, "B3LYP-D4_bonds_to_the_centre_Å": {"OH": [1.368, 1.369, 1.375]}, "ωB97M-V_chemical_potential_less_that_with_no_outer_waters_kJ_per_mol": 17.7}, {"hydrogen_bonds_given_to_the_outer_waters": 3, "hydrogen_bonds_taken_from_them": 3, "ωB97M-V_charge_on_them_e": 0.08, "B3LYP-D4_bonds_to_the_centre_Å": {"OH": [1.372, 1.372, 1.373]}, "ωB97M-V_chemical_potential_less_that_with_no_outer_waters_kJ_per_mol": 13.8}, {"hydrogen_bonds_given_to_the_outer_waters": 3, "hydrogen_bonds_taken_from_them": 3, "ωB97M-V_charge_on_them_e": 0.09, "B3LYP-D4_bonds_to_the_centre_Å": {"OH": [1.368, 1.373, 1.374]}, "ωB97M-V_chemical_potential_less_that_with_no_outer_waters_kJ_per_mol": 15.5}]}, {"species": "C₂H₄O₂", "spin": "singlet", "the_ligands'_movable_protons_are_on": {"carboxyl O": 1}, "most_positive_proton": {"on": "O", "ωB97M-V_charge_e": 0.427, "B3LYP-D4_bond_length_Å": 0.976}, "ωB97M-V_most_negative_donor's_charge_e": -0.61, "ωB97M-V_levels_eV": {"highest filled": -10.77, "lowest empty": 0.988}, "ωB97M-V_dipole_D": 2.73, "ωB97M-V_SMD_solvation_energy_kJ_per_mol": -27.4, "CCSD_T1_diagnostic": 0.0145, "B3LYP-D4_zero_point_energy_kJ_per_mol": 159.4, "symmetry_number": 1, "searched": {"relaxations by the learned potential": 132, "constitutions ranked by DFT": 1, "forms that DFT began to relax": 3}, "its_clusters_with_outer_waters": [{"hydrogen_bonds_given_to_the_outer_waters": 1, "hydrogen_bonds_taken_from_them": 2, "ωB97M-V_charge_on_them_e": 0.03, "ωB97M-V_chemical_potential_less_that_with_no_outer_waters_kJ_per_mol": 9.3}, {"hydrogen_bonds_given_to_the_outer_waters": 1, "hydrogen_bonds_taken_from_them": 3, "ωB97M-V_charge_on_them_e": -0.03, "ωB97M-V_chemical_potential_less_that_with_no_outer_waters_kJ_per_mol": 13.1}, {"hydrogen_bonds_given_to_the_outer_waters": 1, "hydrogen_bonds_taken_from_them": 2, "ωB97M-V_charge_on_them_e": 0.03, "ωB97M-V_chemical_potential_less_that_with_no_outer_waters_kJ_per_mol": 9.5}]}, {"species": "[B(C₂H₃O₂)(OH)₂]", "spin": "singlet", "coordination_number": 3, "shape": "trigonal planar", "bonds_to_the_centre": [{"donor": "carboxyl O of C₂H₃O₂", "B3LYP-D4_lengths_Å": [1.412], "ωB97M-V_bond_orders": [0.83]}, {"donor": "OH", "B3LYP-D4_lengths_Å": [1.355, 1.358], "ωB97M-V_bond_orders": [1.05, 1.04]}], "ωB97M-V_charges_e": {"B": 1.01, "C₂H₃O₂": -0.37, "OH, on average": -0.32}, "most_positive_proton": {"on": "O", "ωB97M-V_charge_e": 0.427, "B3LYP-D4_bond_length_Å": 0.97}, "ωB97M-V_levels_eV": {"highest filled": -10.971, "lowest empty": 0.664}, "ωB97M-V_dipole_D": 5.7, "ωB97M-V_SMD_solvation_energy_kJ_per_mol": -41.2, "CCSD_T1_diagnostic": 0.0139, "B3LYP-D4_zero_point_energy_kJ_per_mol": 222.4, "symmetry_number": 2, "searched": {"relaxations by the learned potential": 176, "constitutions ranked by DFT": 8, "forms that DFT began to relax": 9}, "other_forms": [{"form": "[B(C₂H₃O₂)(OH)₂(H₂O)]", "spin": "singlet", "shape": "tetrahedral", "donors": {"carboxyl O of C₂H₃O₂": 1, "H₂O": 1, "OH": 2}, "free_energy_above_it_with_no_outer_waters_kJ_per_mol": {"ωB97M-V": 27.8, "PBE0-D3(BJ)": 26.7, "r²SCAN-D4": 23.8, "LC-ωPBE-D3(BJ)": 26.0}}], "B3LYP-D4_atoms_Å": "B 0.000 0.000 0.000; O -0.590 0.128 1.277; C -1.748 0.767 1.545; C -2.108 0.722 2.995; O -2.406 1.313 0.675; H -1.292 1.171 3.584; H -3.047 1.257 3.174; H -2.199 -0.329 3.311; O 1.180 -0.668 -0.078; O -0.553 0.505 -1.129; H 1.505 -0.994 0.775; H -1.392 0.963 -0.924", "its_clusters_with_outer_waters": [{"hydrogen_bonds_given_to_the_outer_waters": 1, "hydrogen_bonds_taken_from_them": 3, "ωB97M-V_charge_on_them_e": 0.0, "B3LYP-D4_bonds_to_the_centre_Å": {"carboxyl O of C₂H₃O₂": [1.419], "OH": [1.35, 1.364]}, "ωB97M-V_chemical_potential_less_that_with_no_outer_waters_kJ_per_mol": 15.8}], "the_first_cluster's_B3LYP-D4_atoms_Å": "B 0.000 0.000 0.000; O -0.963 -0.026 1.042; C -2.084 0.703 1.063; C -3.031 0.322 2.151; O -2.301 1.585 0.238; H -2.493 0.217 3.103; H -3.837 1.060 2.233; H -3.454 -0.664 1.902; O 0.980 -0.928 0.011; O 0.003 0.974 -0.955; H 0.898 -1.673 0.670; H -0.784 1.548 -0.853; O -4.686 -0.900 -1.697; H -4.794 0.038 -1.420; H -5.018 -1.427 -0.933; O 1.668 -1.943 -2.548; H 1.410 -1.147 -3.068; H 1.554 -1.641 -1.622; O 0.711 0.435 -3.631; H 1.383 1.070 -3.921; H 0.468 0.719 -2.723; O -0.630 -4.694 -0.039; H -0.547 -4.353 -0.964; H -1.474 -4.298 0.285; O -2.776 -3.156 0.842; H -2.369 -2.898 1.702; H -2.458 -2.496 0.173; O -0.523 -3.526 -2.529; H 0.312 -2.994 -2.633; H -0.636 -4.020 -3.355; O -5.395 -2.424 0.544; H -5.928 -3.209 0.349; H -4.484 -2.767 0.727; O -2.034 -1.545 -1.231; H -1.670 -2.214 -1.847; H -2.942 -1.317 -1.543; O 0.785 -3.053 1.585; H 0.375 -3.728 0.979; H 1.631 -3.425 1.877; O -0.630 -7.450 0.102; H -0.662 -6.465 0.035; H -1.483 -7.747 -0.250; O -4.868 1.774 -0.874; H -4.019 1.823 -0.386; H -5.551 1.898 -0.197; O -1.402 -2.615 3.211; H -0.539 -2.781 2.764; H -1.504 -3.349 3.835"}], "run_times": ["a search by a learned potential (OrbMol-v2, with a cheap continuum), with single points by B3LYP-D4 in C-PCM water in PySCF, 3 runs (3 to 8 atoms): 18 to 67 s each on 8 vCPUs (AMD EPYC).", "relaxation of the likeliest forms by B3LYP-D4 in C-PCM water, in PySCF, 4 runs (3 to 15 atoms): 17 to 346 s each on 4 vCPUs (AMD EPYC, Intel Xeon).", "a search by a learned potential (OrbMol-v2, with a cheap continuum), with single points and forces by B3LYP-D4 in C-PCM water in PySCF, 2 runs (10 to 15 atoms): 71 to 224 s each on 8 vCPUs (AMD EPYC).", "vibrations by B3LYP-D4 in C-PCM water, in PySCF, 5 runs (3 to 15 atoms): 5 to 341 s each on 4 vCPUs (AMD EPYC).", "def2-TZVPD single points in PySCF, in four functionals in SMD water, and in ωB97M-V also in C-PCM and a vacuum, 9 runs (3 to 15 atoms): 11 to 365 s each on 4 vCPUs (AMD EPYC, Intel Xeon).", "a search for forms with more bound waters by a learned potential (OrbMol-v2, with a cheap continuum), with single points by B3LYP-D4 in C-PCM water in PySCF, 2 runs (10 to 15 atoms): 23 to 34 s each on 8 vCPUs (AMD EPYC).", "a search of outer waters by a learned potential (OrbMol-v2, with a cheap continuum), 7 runs (43 to 48 atoms): 538 to 978 s each on 32 vCPUs (AMD EPYC).", "relaxation with outer waters by B3LYP-D4 in C-PCM water, in PySCF, 7 runs (43 to 48 atoms): 279 to 583 s each on 16 vCPUs (AMD EPYC).", "vibrations with outer waters by B3LYP-D4 in C-PCM water, in PySCF, 7 runs (43 to 48 atoms): 958 to 2,137 s each on 32 vCPUs (AMD EPYC, Intel Xeon).", "def2-TZVPD single points in PySCF, in three functionals in SMD water, 6 runs (43 to 44 atoms): 969 to 1,484 s each on 8 vCPUs (AMD EPYC, Intel Xeon).", "def2-TZVPD single points in PySCF, in three functionals in SMD water (48 atoms): 930 s on 16 vCPUs (AMD EPYC)."]}